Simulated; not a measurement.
{"formula": "Ge8Se7S", "space_group": "P-1", "property": "surface energy and band edges", "of": {"face": "(0 0 1)", "termination": "4 Ge, with Se3S at 0.28 Å beneath it as cut"}, "method": {"name": "r²SCAN+rVV10 on a slab, with HSE06 for the band edges that are marked so", "program": "dft", "known_error": "In our tests on ten faces, ionisation energies were on average 0.4 eV off in HSE06 and 0.8 in r²SCAN, and up to 1.1 and 1.7 too low (MgO), and seven faces' affinities 0.3 and 0.4 eV off on average, and up to 0.9 and 1.2; the surface energy is untested."}, "notes": ["Layers, chains or molecules can stay where the learned potential left them, with forces under the limit, so the outer atoms' moves are unsure.", "The cut breaks no bond between nearest neighbours.", "The slab is bare and stoichiometric. A learned potential (PET-OMat) chose its cut and starting positions, from which r²SCAN+rVV10 relaxed it, with its middle held. A reconstruction may have been missed."], "caution": "The crystal's structure or ground state is in some doubt; see the notes after the results.", "values": {"surface_energy_J_per_m2": 0.26, "cleavage_energy_meV_per_A2": 31.9, "ionisation_energy_eV": 4.88, "electron_affinity_eV": 3.81, "ionisation_energy_hse06_eV": 4.99, "electron_affinity_hse06_eV": 3.58, "gap_at_face_eV": 1.07, "tensile_surface_stress_averaged_over_directions_N_per_m": 0.0, "outer_atoms_move_out_from_slab_middle_A": {"Ge": -0.04}}, "structure": {"cell": {"a": 8.805, "b": 8.805, "c": 11.539, "alpha": 73.81, "beta": 73.65, "gamma": 62.17}, "sites": [["Ge", "2i", 0.088, 0.2162, 0.1227], ["Ge", "2i", 0.0898, 0.4721, 0.6256], ["Ge", "2i", 0.1533, 0.0244, 0.8768], ["Ge", "2i", 0.1587, 0.7781, 0.3762], ["Ge", "2i", 0.3332, 0.7267, 0.6297], ["Ge", "2i", 0.3495, 0.4641, 0.1214], ["Ge", "2i", 0.4004, 0.2845, 0.8785], ["Ge", "2i", 0.409, 0.0274, 0.3754], ["Se", "2i", 0.0305, 0.5211, 0.1459], ["Se", "2i", 0.1023, 0.0964, 0.3512], ["Se", "2i", 0.1471, 0.1537, 0.6481], ["Se", "2i", 0.2808, 0.7701, 0.1469], ["Se", "2i", 0.358, 0.3437, 0.3496], ["Se", "2i", 0.3936, 0.4076, 0.6505], ["Se", "2i", 0.4698, 0.9778, 0.8529], ["S", "2i", 0.2156, 0.7361, 0.8467]], "relaxed_in": "r²SCAN+rVV10", "starting_structure": "an ordered model of a disordered alloy, made by putting other elements into a structure from the Materials Project or the Crystallography Open Database and relaxing it with the learned potential PET-OMat", "slab": {"atoms": 64, "thickness_A": 21.8, "surface_cell": {"a": 8.8, "b": 8.8, "gamma": 62.2}}}, "ground_state": {"method": "r²SCAN+rVV10", "program": "dft", "energy_above_hull_meV_per_atom": 30, "magnetic_order": "none"}, "notes_on_the_results": {"notes": ["Another cut of this face gives 0.25 J/m².", "The remaining notes are on the crystal's structure and ground state.", "At its size, the gap in r²SCAN+rVV10 is typically 20 to 40% too narrow, by our tests, and can be under half the real one."]}, "run_times": {"this_property": ["The learned potential PET-OMat, first guess at the structure, which DFT may not use (32 atoms): 10 s on 4 vCPUs (Intel Xeon).", "The learned potential PET-OMat, screening and relaxations of candidate slabs, 3 runs (at most 128 atoms): from 2.2 min (1 face) to 9.6 min (19 faces) on 16 vCPUs (AMD EPYC), summing to 14 min.", "r²SCAN+rVV10 relaxation in a fixed cell, 8 runs (4 k-points, cell with vacuum): from 20 s (32 atoms, 5 steps) to 5.2 min (160 atoms, 6 steps) on 16 vCPUs (AMD EPYC), summing to 19 min.", "r²SCAN+rVV10 single point, 15 runs: from 10 s (32 atoms, 4 k-points, cell with vacuum) to 2.8 min (160 atoms, 4 k-points, cell with vacuum) on 16 vCPUs (AMD EPYC), summing to 12 min.", "r²SCAN+rVV10 single point with band energies, 6 runs: from 10 s (32 atoms, 12 k-points, bands at 1 k-point) to 7.7 min (160 atoms, 4 k-points, bands at 14 k-points, cell with vacuum) on 16 vCPUs (AMD EPYC), summing to 18 min.", "HSE06 single point with band energies (32 atoms, 12 k-points, bands at 3 k-points): 77 s on 32 vCPUs (Intel Xeon).", "HSE06 single point, 2 runs (32 atoms, 4 k-points, cell with vacuum): 12 to 13 min each on 16 vCPUs (AMD EPYC).", "HSE06 single point, 2 runs (96 atoms, 1 k-point, cell with vacuum): 48 to 61 min each on 32 vCPUs (Intel Xeon).", "Together these used 82 vCPU-hours.", "These runs were for 4 cuts of its faces together."]}}